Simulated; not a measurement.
{"formula": "Sb5O7I", "space_group": "P2_1/c", "property": "Bader charges", "method": {"name": "r²SCAN+rVV10, with Bader's analysis of the density", "program": "our DFT code", "known_error": "In our tests on over 100 crystals, our DFT code's and VASP's mean charges of an element differed by 0.01 e in the median, and by about 0.3 e at most, in perchlorates, where our DFT code's match a calculation with all the electrons."}, "notes": ["A Bader charge is not an oxidation state: in a salt it's usually smaller, and in an alloy it also counts how the atoms share the space.", "Our own script averages the atoms' charges, and gives any maximum of the density on a bond between two like atoms of a non-metal or metalloid to those atoms.", "The values leave out spin–orbit coupling.", "The remaining notes are on the crystal's structure and ground state.", "The gap in r²SCAN+rVV10 is typically 20 to 30% too narrow, by our tests.", "With spin–orbit coupling a gap in r²SCAN+rVV10 is usually too narrow, so it needn't be nearer the real one than the gap without."], "caution": "The crystal's structure or ground state is in some doubt; see the notes after the results.", "values": {"mean_charges_e": {"Sb": 1.94, "O": -1.29, "I": -0.63}, "mean_basin_volumes_Å3": {"Sb": 20.4, "O": 14.3, "I": 44.6}}, "structure": {"cell": {"a": 6.77, "b": 12.652, "c": 13.475, "beta": 121.19}, "sites": [["Sb", "4e", 0.0424, 0.2363, 0.0963], ["Sb", "4e", 0.3268, 0.241, 0.4332], ["Sb", "4e", 0.3263, 0.5506, 0.0814], ["Sb", "4e", 0.3308, 0.548, 0.5721], ["Sb", "4e", 0.3441, 0.7438, 0.2581], ["O", "4e", 0.0189, 0.6116, 0.5025], ["O", "4e", 0.102, 0.6709, 0.0418], ["O", "4e", 0.3383, 0.2479, 0.5869], ["O", "4e", 0.3964, 0.6681, 0.4948], ["O", "4e", 0.4578, 0.633, 0.7147], ["O", "4e", 0.4754, 0.6164, 0.004], ["O", "4e", 0.4804, 0.1383, 0.2766], ["I", "4e", 0.0318, 0.0051, 0.7446]], "relaxed_in": "r²SCAN+rVV10", "starting_structure": "a measured one from the Crystallography Open Database"}, "ground_state": {"method": "r²SCAN+rVV10", "program": "our DFT code", "energy_above_hull_meV_per_atom": 4, "magnetic_order": "none"}, "notes_on_the_results": {"notes": ["The remaining notes are on the crystal's structure and ground state.", "The ground state's band edges weren't searched for again with spin–orbit coupling, so its gap with that may be too wide."]}, "run_times": {"this_property": ["Our DFT code, r²SCAN+rVV10 single point with Bader charges (52 atoms, 54 k-points): 48 s on 16 vCPUs (AMD EPYC)."]}}